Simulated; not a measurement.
{"reaction": "Zr(iBu)(OMe)3 → ZrH(OMe)3 + Me2C=CH2", "what": "β-Hydride elimination from iBu in isobutyltrimethoxozirconium, in the gas", "ligands": {"iBu": "isobutyl", "OMe": "methoxo"}, "about": "Each species is calculated as one uncharged molecule in vacuum, in its lowest form found, whatever its form in a real solid, liquid or vapour. Molecules are chosen to fill series, and some have never been made.", "series": ["β-Hydride elimination from iBu in M(iBu)(OMe)3, in the gas", "β-Hydride elimination from X in Zr(OMe)3X, in the gas", "β-Hydride elimination from iBu in Zr(iBu)Z3, in the gas"], "method": {"program": "The DFT code, in Gaussian basis sets, with all electrons and scalar relativity (X2C).", "structures": "Shapes, conformers and spins were searched with the learned potential OrbMol-v2. The lowest few of each spin were then relaxed in PBE0-D3(BJ), which also gave the harmonic vibrations. That used x2c-TZVPPall on C and H, and the energies' basis on other atoms.", "energies": "Single points on those structures, each with a search for lower electronic states, in x2c-TZVPPall (quadruple zeta from K on) with added diffuse functions, and with no counterpoise correction. Open shells are unrestricted, and so is a singlet where that lowers it. Each species has the spin that is lowest in ωB97M-V, which is the main method. ωB97M(2) is a double hybrid.", "CCSD(T)": "On restricted Hartree–Fock orbitals, in x2c-TZVPPall, plus MP2's change on going to x2c-QZVPPall with added diffuse functions. Hf to Hg instead have cc-pwCVTZ-PP and cc-pwCVQZ-PP, with core potentials. The valence is correlated, with any shells just under it, and the rest is frozen. It isn't extrapolated to a complete basis.", "thermal_terms": "An ideal gas at 1 bar, of rigid rotors with PBE0-D3(BJ)'s unscaled harmonic vibrations. The entropy of modes under about 100 cm⁻¹ is damped by Grimme's formula. Only one conformer counts, so entropies and free energies of floppy molecules are rough. All the methods share these terms, and the spin–orbit shift.", "charges_and_bond_orders": "Intrinsic charges and spin populations come from the DFT code's own form of intrinsic atomic orbitals, and bond orders are Wiberg–Mayer indices in similar orbitals.", "spin_orbit_coupling": "Its shift is that of self-consistent two-component PBE0, in a triple-zeta basis with spin–orbit core potentials on heavy atoms. A light degenerate radical has its first-order lowering instead, and a free F, Cl or Br atom has its hydride's shift plus that lowering (an atom's from the DFT code's built-in PBE atom)."}, "check_against_measurements": "This kind of step is unchecked, as the check had no such case. On 16 measured enthalpies of reductive elimination (of H2, CH4, SiH4 or a halogen, mostly from groups 13 and 14), ωB97M-V is off by a mean of 11 kJ/mol (3.7%), and passes the marks that were set beforehand.", "check_of_the_search": "Of 139 random reactions that were searched again, with 2.5 times the effort and other random starts, 0 of 263 species and 2 of 32 saddles came out over 4 kJ/mol lower. The largest fall in a barrier was 41 kJ/mol (13%). The reaction enthalpies moved by a mean of 0.1 kJ/mol (0.04%). That leaves out 1 whose repeat hadn't ended.", "products_less_reactants": {"enthalpy_at_298_K_kJ_per_mol": {"ωB97M-V": 98.1, "PBE0-D3(BJ)": 108.7, "r²SCAN-D4": 102.3, "ωB97M(2)": 100.8, "CCSD(T)": 101.4}, "agreement": "The 5 values agree on its sign. They span 11 kJ/mol, or 11% of ωB97M-V's.", "its_parts_kJ_per_mol": {"ωB97M-V electronic energy": 113.9, "spin–orbit shift": 0.0, "PBE0-D3(BJ) zero-point energy": -15.9, "heating to 298 K": 0.1}, "PBE0-D3(BJ)_entropy_at_298_K_J_per_mol_K": 158, "ωB97M-V_Gibbs_energy_at_1_bar_kJ_per_mol": {"298 K": 51, "500 K": 16, "700 K": -19}, "D3(BJ)_dispersion's_part_of_PBE0's_value_kJ_per_mol": 18.4}, "barrier": {"path": "One step, in the reactant's spin, in which a hydrogen moves from the ligand's β carbon to the centre, through a four-membered ring. No other mechanism was searched, and one may be faster.", "no_result": "In 32 tries the learned potential OrbMol-v2 found no saddle point that joins these reactants and products. That doesn't show that there is none."}, "species": [{"species": "Zr(iBu)(OMe)3", "name": "isobutyltrimethoxozirconium", "formula": "C7H18O3Zr", "spin": "singlet", "starts_relaxed": {"by the learned potential": 40, "by DFT, until clearly higher": 2}, "in_PBE0-D3(BJ)": {"bonds_to_the_centre": [{"ligand": "iBu", "count": 1, "distances_Å": {"Zr–C": 2.254}, "bond_order": 0.81, "relaxed_force_constant_N_per_m": 164, "ligand's_intrinsic_charge_e": -0.4}, {"ligand": "OMe", "count": 3, "distances_Å": {"Zr–O": 1.921}, "bond_order": 0.98, "relaxed_force_constant_N_per_m": 378, "ligand's_intrinsic_charge_e": -0.38}], "angles_degrees": {"C–Zr–O": [104, 105, 107], "O–Zr–O": [113, 114]}, "centre's_charge_e": {"intrinsic": 1.54, "Bader": 2.51}, "dipole_moment_D": 1.73, "highest_filled_level_eV": -6.43, "orbital_gap_eV": 6.11, "zero_point_energy_kJ_per_mol": 640.8, "entropy_at_298_K_J_per_mol_K": 595, "strongest_harmonic_infrared_bands_[cm⁻¹,km/mol]": [[1208, 632], [1209, 634], [1251, 185], [3006, 358], [3073, 213]], "atoms_Å": "Zr 0.000 0.000 0.000; C 2.839 1.051 -2.317; C 3.061 0.853 -0.824; C 2.790 2.147 -0.068; C 2.216 -0.302 -0.286; H 1.793 1.297 -2.520; H 3.460 1.861 -2.708; H 3.080 0.143 -2.874; H 4.125 0.614 -0.684; H 2.914 2.013 1.009; H 3.460 2.947 -0.391; H 1.765 2.495 -0.242; H 2.364 -1.199 -0.902; H 2.561 -0.576 0.723; C -1.231 1.669 -2.572; O -0.648 0.954 -1.537; H -0.470 1.985 -3.294; H -1.733 2.566 -2.194; H -1.969 1.059 -3.101; C -1.366 -2.991 0.292; O -0.697 -1.784 0.148; H -0.697 -3.827 0.067; H -2.222 -3.048 -0.389; H -1.734 -3.115 1.316; C -0.310 1.807 2.748; O -0.148 1.010 1.625; H 0.272 2.730 2.652; H 0.027 1.282 3.648; H -1.362 2.079 2.885"}}, {"species": "ZrH(OMe)3", "name": "hydridotrimethoxozirconium", "formula": "C3H10O3Zr", "spin": "singlet", "starts_relaxed": {"by the learned potential": 32, "by DFT, until clearly higher": 1}, "in_PBE0-D3(BJ)": {"bonds_to_the_centre": [{"ligand": "H", "count": 1, "distances_Å": {"Zr–H": 1.874}, "bond_order": 0.83, "relaxed_force_constant_N_per_m": 151, "ligand's_intrinsic_charge_e": -0.36}, {"ligand": "OMe", "count": 3, "distances_Å": {"Zr–O": 1.913}, "bond_order": 1.01, "relaxed_force_constant_N_per_m": 387, "ligand's_intrinsic_charge_e": -0.37}], "angles_degrees": {"H–Zr–O": [106], "O–Zr–O": [113]}, "centre's_charge_e": {"intrinsic": 1.47, "Bader": 2.5}, "dipole_moment_D": 2.9, "highest_filled_level_eV": -7.35, "orbital_gap_eV": 7.01, "zero_point_energy_kJ_per_mol": 341.6, "entropy_at_298_K_J_per_mol_K": 464, "strongest_harmonic_infrared_bands_[cm⁻¹,km/mol]": [[582, 430], [1206, 1340], [1632, 380], [3012, 315], [3082, 199]], "atoms_Å": "Zr 0.000 0.000 0.000; H -0.696 -1.569 -0.754; C 2.062 -0.812 2.438; O 1.179 -0.575 1.393; H 1.686 -0.382 3.371; H 2.193 -1.888 2.585; H 3.043 -0.373 2.226; C -2.488 1.809 1.182; O -1.511 0.974 0.655; H -2.536 2.751 0.626; H -2.279 2.038 2.232; H -3.468 1.327 1.125; C 1.611 1.687 -2.327; O 0.908 0.903 -1.421; H 1.586 1.231 -3.321; H 1.172 2.687 -2.398; H 2.657 1.790 -2.023"}}, {"species": "Me2C=CH2", "name": "isobutene", "formula": "C4H8", "smiles": "C=C(C)C", "spin": "singlet"}], "run_times": ["search over shapes, conformers and spins, with the learned potential OrbMol-v2, 3 runs (12 to 29 atoms): 18 to 273 s each on 4 vCPUs (AMD EPYC, Intel Xeon).", "PBE0-D3(BJ) relaxations and vibrations, in the DFT code (29 atoms): 393 s on 16 vCPUs (AMD EPYC).", "single points in four functionals, with PBE0's charges and bond orders, in the DFT code (29 atoms): 170 s on 16 vCPUs (AMD EPYC).", "PBE0-D3(BJ) relaxations and vibrations, in the DFT code (17 atoms): 176 s on 8 vCPUs (AMD EPYC).", "single points in four functionals, with PBE0's charges and bond orders, in the DFT code (17 atoms): 104 s on 8 vCPUs (AMD EPYC).", "PBE0-D3(BJ) relaxations and vibrations, in the DFT code (12 atoms): 16 s on 4 vCPUs (AMD EPYC).", "single points in four functionals, with PBE0's charges and bond orders, in the DFT code (12 atoms): 53 s on 4 vCPUs (AMD EPYC).", "PBE0 single points without and with spin–orbit coupling, in the DFT code (29 atoms): 36 s on 8 vCPUs (AMD EPYC).", "CCSD(T) in a triple-zeta basis, and MP2 in a quadruple-zeta one, in the DFT code (29 atoms): 52 s on one H200.", "PBE0 single points without and with spin–orbit coupling, in the DFT code, 2 runs (12 to 17 atoms): 4 to 13 s each on 4 vCPUs (AMD EPYC).", "CCSD(T) in a triple-zeta basis, and MP2 in a quadruple-zeta one, in the DFT code (17 atoms): 329 s on 16 vCPUs (AMD EPYC).", "CCSD(T) in a triple-zeta basis, and MP2 in a quadruple-zeta one, in the DFT code (12 atoms): 16 s on 8 vCPUs (AMD EPYC).", "search for the saddle point, with the learned potential OrbMol-v2 (29 atoms): 772 s on 4 vCPUs (AMD EPYC)."]}